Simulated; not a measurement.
{"formula": "BaGa2Al2", "space_group": "I4/mmm", "property": "relaxed structure and formation energy", "method": {"name": "r²SCAN", "program": "dft", "known_error": "On alloys and other crystals with few anions or none in our tests, it missed measured formation enthalpies by 0.05 eV per atom and volumes by 1.5% on average. Its competing phases and elements may have used any of our builds. Put on one zero, their energies agreed within 0.13 meV per atom in nine of ten, but about one magnetic run in fifty ended in another state."}, "notes": ["A learned potential took the relaxation's first steps, and DFT finished it. No distortion of lower symmetry was looked for, except any that an order of spins or orbitals brings, so the crystal may be unstable against one.", "The hull is built from a list of measured and predicted phases of these elements, in the same method. Most of those were relaxed by a learned potential and then loosely by DFT, which in a few left the potential's cell as it was.", "The states at the Fermi level are averaged over about 0.1 eV.", "The formation energy is relative to bcc Ba, α-Ga and fcc Al."], "values": {"formation_energy_eV_per_atom": -0.395, "energy_above_hull_meV_per_atom": 42, "cohesive_energy_eV_per_atom": 3.38, "band_gap_eV": 0.0, "states_at_fermi_level_per_eV_per_atom": 0.29, "unenhanced_sommerfeld_coefficient_mJ_per_K2_per_mol_of_atoms": 0.68, "density_g_per_cm3": 4.76, "volume_Å3_per_atom": 23.1, "magnetic_order": "none", "dimensions_of_bonding": 3, "is_polar": false, "nearest_neighbours_Å": {"Ga–Al": 2.68, "Ba–Al": 3.53}, "neighbours": {"Ba": "8 Al at 3.53 Å and 8 Ga at 3.57 Å", "Ga": "4 Al at 2.68 Å, 4 Ga at 3.26 Å and 4 Ba at 3.57 Å", "Al": "4 Ga at 2.68 Å, 1 Al at 2.70 Å and 4 Ba at 3.53 Å"}, "lowest_mixture_of_other_formulas": [{"formula": "Ba2Ga3Al5", "space_group": "Ibam", "share_of_atoms": 0.75, "formation_energy_eV_per_atom": -0.394, "structure_is_from": "Alexandria"}, {"formula": "Ba2Ga7Al", "space_group": "P-4m2", "share_of_atoms": 0.25, "formation_energy_eV_per_atom": -0.487, "structure_is_from": "Alexandria"}], "energy_above_that_mixture_meV_per_atom": 21}, "structure": {"cell": {"a": 4.607, "c": 10.885}, "sites": [["Ba", "2a", 0, 0, 0], ["Ga", "4d", 0, 0.5, 0.25], ["Al", "4e", 0, 0, 0.3759]], "relaxed_in": "r²SCAN", "before_relaxation": {"source": "a calculated one from the Alexandria database", "space_group": "I4/mmm", "cell": {"a": 4.653, "c": 10.892}, "sites": [["Ba", "2a", 0, 0, 0], ["Ga", "4d", 0, 0.5, 0.25], ["Al", "4e", 0, 0, 0.3758]]}}, "notes_on_the_results": {"notes": ["The crystal lies 42 meV per atom above another structure of this formula, one from the Materials Project in space group I4/mmm too but with its atoms arranged differently. That structure has a formation energy of −0.438 eV per atom and 22.5 Å³ per atom, and is listed with 5 atoms in its primitive cell. On its own mesh of k-points, that structure's gap is zero in r²SCAN.", "No moments survive from a start with parallel spins.", "Its electrons could fill whole bands, but these overlap the next by at least 1.17 eV."]}, "run_times": {"relaxation_and_ground_state": ["The learned potential PET-MAD, first guess at the structure, which DFT may not use (5 atoms): 13 s on 4 vCPUs (Intel Xeon).", "r²SCAN single point, 4 runs (5 atoms): from 5 s (75 k-points, spin-polarised) to 8 s (864 k-points) on 4 vCPUs (AMD EPYC), summing to 23 s.", "r²SCAN relaxation (5 atoms, 400 k-points, 5 steps): 7 s on 4 vCPUs (AMD EPYC).", "r²SCAN single point with band energies (5 atoms, 400 k-points, bands at 172 k-points): 10 s on 4 vCPUs (AMD EPYC).", "Together these used 3.5 vCPU-minutes."]}}